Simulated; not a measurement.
{"material": "amorphous Zr₀.₈Al₀.₂O₁.₃₈N₀.₃₅ on GaN", "family": "amorphous insulators on GaN and silicon carbide", "design": {"channel": "GaN", "host": "Zr", "guest": "Al", "share": 0.2, "nitrogen": 0.2}, "what": "one periodic stack of amorphous Zr₀.₈Al₀.₂O₁.₃₈N₀.₃₅ and GaN(0001), with two interfaces", "formula": "Al8Ga120Zr33H18N136O63", "method": "Quenched from the melt with the learned potential PET-MAD, and partly relaxed in r²SCAN with the channel's inner planes held. The barriers use this stack's line-up, HSE06 edges for the channel, and dielectric-dependent PBE0 edges for the vibrating glass. The channel is two mirrored halves, whose backs are capped with hydrogen and face each other across a gap.", "check_against_measurements": {"summary": "Barriers for holes were compared with 18 photoemission values from three groups, mostly of simple oxides on GaN. A change of insulator within one group's values was 0.63 eV off, against 1.03 eV for predicting no change, but among the metal oxides alone it was hardly better than predicting no change. Barriers for electrons failed the same check (1.6 eV off, no better than no change), and oxynitrides, the interface's own dipole and the other properties are unchecked.", "properties": {"barrier for holes": {"bar": "missed, with an error in a change of 0.63 eV, where 0.5 was allowed and predicting no change gives 1.03", "least_change_taken_as_resolved": "0.65 eV"}}, "failed": {"barrier for electrons": "an error in a change of 1.63 eV, against a bar of 0.50 and 1.60 for predicting no change"}}, "known_limit": "Against 12 measured cases on GaN and SiC, ten of this method's conduction edges were within about 0.8 eV, as often high as low. MgO's was about 3 eV too low, and that of an oxide of Al and Ti 1.5 eV too high. So a change in the barrier for electrons between insulators was no better than predicting none.", "caveats": ["By our own rule, a cell is partly crystallised if its cations' strongest Bragg peak is over half a perfect crystal's. Glassy ones have 0.15 to 0.4 of it, and some lie between.", "The hybrid's gaps of these glasses can miss those of real films by about 2 eV either way. Silica's is 9.9 eV against a measured 8.9 (Afanas'ev and Stesmans, 2000), and MgO's barriers on GaN are 2.3 eV for holes and 0.1 for electrons, against a measured 1.2 and 2.8 (Supardan and colleagues, 2019)."], "against_photoemission": "This very pair wasn't compared. In the check's ZrO₂ on GaN, the insulator's conduction edge over the channel's valence edge is 0.32 eV below one group's measured value, and the barrier for holes is 0.75 eV above one group's measured value. Nitrogen moves the valence edge, and this design may miss by another amount.", "quench_ps": 13.8, "partly_crystallised": false, "strongest_bragg_peak_of_the_cations": 0.208, "barriers_ev": {"electrons": 1.27, "holes": -0.005}, "r2scan_gap_at_one_k_point_ev": 1.972, "largest_force_left_ev_angstrom": 0.165, "structure_from_learned_potential": {"lattice_angstrom": [[9.567, 5.524, 0.0], [-9.567, 5.524, 0.0], [0.0, 0.0, 44.712]], "sites_fractional": [["Ga", 0.9957, 0.4948, 0.6278], ["Ga", 0.1657, 0.8296, 0.6284], ["Ga", 0.0002, 0.0004, 0.6285], ["Ga", 0.1658, 0.3294, 0.6295], ["Ga", 0.3286, 0.6604, 0.6256], ["Ga", 0.331, 0.1628, 0.6265], ["Ga", 0.5011, 0.4989, 0.626], ["Ga", 0.6642, 0.8267, 0.6272], ["Ga", 0.5006, 0.992, 0.6301], ["Ga", 0.6616, 0.3281, 0.6259], ["Ga", 0.8354, 0.6646, 0.6254], ["Ga", 0.8347, 0.1598, 0.6282], ["N", 0.1604, 0.6615, 0.6127], ["N", 0.3356, 0.9968, 0.6139], ["N", 0.1652, 0.1642, 0.613], ["N", 0.3323, 0.4948, 0.6133], ["N", 0.4986, 0.826, 0.6126], ["N", 0.4973, 0.3302, 0.6125], ["N", 0.6675, 0.6638, 0.6123], ["N", 0.8318, 0.9945, 0.6138], ["N", 0.6669, 0.1611, 0.6147], ["N", 0.8299, 0.4946, 0.6129], ["N", 0.0013, 0.8345, 0.6136], ["N", 0.9968, 0.3287, 0.6136], ["Ga", 0.1654, 0.6662, 0.5693], ["Ga", 0.334, 0.9993, 0.57], ["Ga", 0.1663, 0.1667, 0.5696], ["Ga", 0.3327, 0.4989, 0.5695], ["Ga", 0.5, 0.8328, 0.5694], ["Ga", 0.4994, 0.3328, 0.5689], ["Ga", 0.6667, 0.6667, 0.5689], ["Ga", 0.8335, 0.9994, 0.5696], ["Ga", 0.6666, 0.165, 0.57], ["Ga", 0.8334, 0.4992, 0.5691], ["Ga", 0.0011, 0.8345, 0.5696], ["Ga", 0.9997, 0.3328, 0.5699], ["N", 0.0, 0.5, 0.5551], ["N", 0.1667, 0.8333, 0.5551], ["N", 0.0, 0.0, 0.5551], ["N", 0.1667, 0.3333, 0.5551], ["N", 0.3333, 0.6667, 0.5551], ["N", 0.3333, 0.1667, 0.5551], ["N", 0.5, 0.5, 0.5551], ["N", 0.6667, 0.8333, 0.5551], ["N", 0.5, 0.0, 0.5551], ["N", 0.6667, 0.3333, 0.5551], ["N", 0.8333, 0.6667, 0.5551], ["N", 0.8333, 0.1667, 0.5551], ["Ga", 0.0, 0.5, 0.5113], ["Ga", 0.1667, 0.8333, 0.5113], ["Ga", 0.0, 0.0, 0.5113], ["Ga", 0.1667, 0.3333, 0.5113], ["Ga", 0.3333, 0.6667, 0.5113], ["Ga", 0.3333, 0.1667, 0.5113], ["Ga", 0.5, 0.5, 0.5113], ["Ga", 0.6667, 0.8333, 0.5113], ["Ga", 0.5, 0.0, 0.5113], ["Ga", 0.6667, 0.3333, 0.5113], ["Ga", 0.8333, 0.6667, 0.5113], ["Ga", 0.8333, 0.1667, 0.5113], ["N", 0.1667, 0.6667, 0.497], ["N", 0.3333, 1.0, 0.497], ["N", 0.1667, 0.1667, 0.497], ["N", 0.3333, 0.5, 0.497], ["N", 0.5, 0.8333, 0.497], ["N", 0.5, 0.3333, 0.497], ["N", 0.6667, 0.6667, 0.497], ["N", 0.8333, 1.0, 0.497], ["N", 0.6667, 0.1667, 0.497], ["N", 0.8333, 0.5, 0.497], ["N", 0.0, 0.8333, 0.497], ["N", 1.0, 0.3333, 0.497], ["Ga", 0.1667, 0.6667, 0.4533], ["Ga", 0.3333, 1.0, 0.4533], ["Ga", 0.1667, 0.1667, 0.4533], ["Ga", 0.3333, 0.5, 0.4533], ["Ga", 0.5, 0.8333, 0.4533], ["Ga", 0.5, 0.3333, 0.4533], ["Ga", 0.6667, 0.6667, 0.4533], ["Ga", 0.8333, 1.0, 0.4533], ["Ga", 0.6667, 0.1667, 0.4533], ["Ga", 0.8333, 0.5, 0.4533], ["Ga", 0.0, 0.8333, 0.4533], ["Ga", 1.0, 0.3333, 0.4533], ["N", 0.0, 0.5, 0.4389], ["N", 0.1667, 0.8333, 0.4389], ["N", 0.0, 0.0, 0.4389], ["N", 0.1667, 0.3333, 0.4389], ["N", 0.3333, 0.6667, 0.4389], ["N", 0.3333, 0.1667, 0.4389], ["N", 0.5, 0.5, 0.4389], ["N", 0.6667, 0.8333, 0.4389], ["N", 0.5, 0.0, 0.4389], ["N", 0.6667, 0.3333, 0.4389], ["N", 0.8333, 0.6667, 0.4389], ["N", 0.8333, 0.1667, 0.4389], ["Ga", 0.0, 0.5, 0.3952], ["Ga", 0.1667, 0.8333, 0.3952], ["Ga", 0.0, 0.0, 0.3952], ["Ga", 0.1667, 0.3333, 0.3952], ["Ga", 0.3333, 0.6667, 0.3952], ["Ga", 0.3333, 0.1667, 0.3952], ["Ga", 0.5, 0.5, 0.3952], ["Ga", 0.6667, 0.8333, 0.3952], ["Ga", 0.5, 0.0, 0.3952], ["Ga", 0.6667, 0.3333, 0.3952], ["Ga", 0.8333, 0.6667, 0.3952], ["Ga", 0.8333, 0.1667, 0.3952], ["N", 0.1667, 0.6667, 0.3809], ["N", 0.3333, 1.0, 0.3809], ["N", 0.1667, 0.1667, 0.3809], ["N", 0.3333, 0.5, 0.3809], ["N", 0.5, 0.8333, 0.3809], ["N", 0.5, 0.3333, 0.3809], ["N", 0.6667, 0.6667, 0.3809], ["N", 0.8333, 1.0, 0.3809], ["N", 0.6667, 0.1667, 0.3809], ["N", 0.8333, 0.5, 0.3809], ["N", 0.0, 0.8333, 0.3809], ["N", 1.0, 0.3333, 0.3809], ["H", 0.3333, 1.0, 0.358], ["H", 0.1667, 0.1667, 0.358], ["H", 0.3333, 0.5, 0.358], ["H", 0.5, 0.8333, 0.358], ["H", 0.6667, 0.6667, 0.358], ["H", 0.6667, 0.1667, 0.358], ["H", 0.8333, 0.5, 0.358], ["H", 0.0, 0.8333, 0.358], ["H", 1.0, 0.3333, 0.358], ["Ga", 0.0082, 0.5051, 0.0008], ["Ga", 0.1671, 0.8331, 0.9976], ["Ga", 0.9975, 0.0014, 0.998], ["Ga", 0.171, 0.3349, 0.0011], ["Ga", 0.3336, 0.6728, 0.0024], ["Ga", 0.3337, 0.1642, 0.0008], ["Ga", 0.502, 0.4979, 0.0001], ["Ga", 0.6706, 0.8392, 0.0012], ["Ga", 0.5049, 0.0044, 0.0001], ["Ga", 0.6677, 0.3356, 0.9999], ["Ga", 0.8367, 0.6672, 0.9987], ["Ga", 0.8406, 0.1753, 0.0008], ["N", 0.1683, 0.6726, 0.0156], ["N", 0.3344, 0.9984, 0.0137], ["N", 0.1666, 0.165, 0.0137], ["N", 0.3369, 0.5036, 0.0143], ["N", 0.504, 0.8388, 0.015], ["N", 0.4998, 0.3318, 0.0147], ["N", 0.6699, 0.668, 0.0133], ["N", 0.8354, 0.0061, 0.0145], ["N", 0.6708, 0.1706, 0.0141], ["N", 0.837, 0.5014, 0.0135], ["N", 0.0011, 0.8357, 0.0128], ["N", 0.0066, 0.3377, 0.0153], ["Ga", 0.1666, 0.6679, 0.0586], ["Ga", 0.333, 0.999, 0.0577], ["Ga", 0.1661, 0.1658, 0.0579], ["Ga", 0.3339, 0.5003, 0.0582], ["Ga", 0.5009, 0.8346, 0.0585], ["Ga", 0.5, 0.333, 0.0583], ["Ga", 0.6675, 0.6667, 0.0577], ["Ga", 0.8342, 0.0011, 0.0581], ["Ga", 0.6673, 0.1672, 0.058], ["Ga", 0.834, 0.5004, 0.0577], ["Ga", 0.0005, 0.8338, 0.0571], ["Ga", 0.0009, 0.3339, 0.0586], ["N", 0.0, 0.5, 0.0724], ["N", 0.1667, 0.8333, 0.0724], ["N", 0.0, 0.0, 0.0724], ["N", 0.1667, 0.3333, 0.0724], ["N", 0.3333, 0.6667, 0.0724], ["N", 0.3333, 0.1667, 0.0724], ["N", 0.5, 0.5, 0.0724], ["N", 0.6667, 0.8333, 0.0724], ["N", 0.5, 0.0, 0.0724], ["N", 0.6667, 0.3333, 0.0724], ["N", 0.8333, 0.6667, 0.0724], ["N", 0.8333, 0.1667, 0.0724], ["Ga", 0.0, 0.5, 0.1162], ["Ga", 0.1667, 0.8333, 0.1162], ["Ga", 0.0, 0.0, 0.1162], ["Ga", 0.1667, 0.3333, 0.1162], ["Ga", 0.3333, 0.6667, 0.1162], ["Ga", 0.3333, 0.1667, 0.1162], ["Ga", 0.5, 0.5, 0.1162], ["Ga", 0.6667, 0.8333, 0.1162], ["Ga", 0.5, 0.0, 0.1162], ["Ga", 0.6667, 0.3333, 0.1162], ["Ga", 0.8333, 0.6667, 0.1162], ["Ga", 0.8333, 0.1667, 0.1162], ["N", 0.1667, 0.6667, 0.1305], ["N", 0.3333, 1.0, 0.1305], ["N", 0.1667, 0.1667, 0.1305], ["N", 0.3333, 0.5, 0.1305], ["N", 0.5, 0.8333, 0.1305], ["N", 0.5, 0.3333, 0.1305], ["N", 0.6667, 0.6667, 0.1305], ["N", 0.8333, 1.0, 0.1305], ["N", 0.6667, 0.1667, 0.1305], ["N", 0.8333, 0.5, 0.1305], ["N", 0.0, 0.8333, 0.1305], ["N", 1.0, 0.3333, 0.1305], ["Ga", 0.1667, 0.6667, 0.1743], ["Ga", 0.3333, 1.0, 0.1743], ["Ga", 0.1667, 0.1667, 0.1743], ["Ga", 0.3333, 0.5, 0.1743], ["Ga", 0.5, 0.8333, 0.1743], ["Ga", 0.5, 0.3333, 0.1743], ["Ga", 0.6667, 0.6667, 0.1743], ["Ga", 0.8333, 1.0, 0.1743], ["Ga", 0.6667, 0.1667, 0.1743], ["Ga", 0.8333, 0.5, 0.1743], ["Ga", 0.0, 0.8333, 0.1743], ["Ga", 1.0, 0.3333, 0.1743], ["N", 0.0, 0.5, 0.1886], ["N", 0.1667, 0.8333, 0.1886], ["N", 0.0, 0.0, 0.1886], ["N", 0.1667, 0.3333, 0.1886], ["N", 0.3333, 0.6667, 0.1886], ["N", 0.3333, 0.1667, 0.1886], ["N", 0.5, 0.5, 0.1886], ["N", 0.6667, 0.8333, 0.1886], ["N", 0.5, 0.0, 0.1886], ["N", 0.6667, 0.3333, 0.1886], ["N", 0.8333, 0.6667, 0.1886], ["N", 0.8333, 0.1667, 0.1886], ["Ga", 0.0, 0.5, 0.2323], ["Ga", 0.1667, 0.8333, 0.2323], ["Ga", 0.0, 0.0, 0.2323], ["Ga", 0.1667, 0.3333, 0.2323], ["Ga", 0.3333, 0.6667, 0.2323], ["Ga", 0.3333, 0.1667, 0.2323], ["Ga", 0.5, 0.5, 0.2323], ["Ga", 0.6667, 0.8333, 0.2323], ["Ga", 0.5, 0.0, 0.2323], ["Ga", 0.6667, 0.3333, 0.2323], ["Ga", 0.8333, 0.6667, 0.2323], ["Ga", 0.8333, 0.1667, 0.2323], ["N", 0.1667, 0.6667, 0.2467], ["N", 0.3333, 1.0, 0.2467], ["N", 0.1667, 0.1667, 0.2467], ["N", 0.3333, 0.5, 0.2467], ["N", 0.5, 0.8333, 0.2467], ["N", 0.5, 0.3333, 0.2467], ["N", 0.6667, 0.6667, 0.2467], ["N", 0.8333, 1.0, 0.2467], ["N", 0.6667, 0.1667, 0.2467], ["N", 0.8333, 0.5, 0.2467], ["N", 0.0, 0.8333, 0.2467], ["N", 1.0, 0.3333, 0.2467], ["H", 0.3333, 1.0, 0.2695], ["H", 0.1667, 0.1667, 0.2695], ["H", 0.3333, 0.5, 0.2695], ["H", 0.5, 0.8333, 0.2695], ["H", 0.6667, 0.6667, 0.2695], ["H", 0.6667, 0.1667, 0.2695], ["H", 0.8333, 0.5, 0.2695], ["H", 0.0, 0.8333, 0.2695], ["H", 1.0, 0.3333, 0.2695], ["N", 0.1694, 0.8302, 0.671], ["Zr", 0.7357, 0.7904, 0.762], ["O", 0.0693, 0.5817, 0.7249], ["O", 0.8311, 0.2114, 0.7662], ["O", 0.8637, 0.2249, 0.9595], ["O", 0.7185, 0.5382, 0.8813], ["Al", 0.3282, 0.8159, 0.6823], ["N", 0.2266, 0.0208, 0.7774], ["N", 0.7831, 0.3716, 0.8444], ["O", 0.7646, 0.0587, 0.9133], ["Al", 0.6833, 0.0246, 0.8765], ["N", 0.0013, 0.6518, 0.8374], ["Zr", 0.3213, 0.2067, 0.7518], ["O", 0.7232, 0.878, 0.8727], ["N", 0.9253, 0.9338, 0.7842], ["Zr", 0.1643, 0.6342, 0.8155], ["Zr", 0.6545, 0.9498, 0.6978], ["O", 0.6785, 0.8064, 0.6692], ["Al", 0.0286, 0.3508, 0.9441], ["Zr", 0.8417, 0.2565, 0.8152], ["Zr", 0.1971, 0.6422, 0.926], ["O", 0.3373, 0.1811, 0.6684], ["O", 0.8198, 0.1292, 0.851], ["O", 0.2946, 0.6515, 0.6665], ["O", 0.2641, 0.0374, 0.8966], ["O", 0.8349, 0.1364, 0.6724], ["O", 0.2913, 0.3222, 0.7803], ["N", 0.1466, 0.3324, 0.6704], ["O", 0.0565, 0.8349, 0.7234], ["Zr", 0.9427, 0.426, 0.7537], ["O", 0.6628, 0.128, 0.7184], ["O", 0.3475, 0.6984, 0.9615], ["O", 0.8331, 0.6636, 0.6671], ["N", 0.1647, 0.8257, 0.9546], ["O", 0.799, 0.6487, 0.7774], ["O", 0.4933, 0.3428, 0.9067], ["Zr", 0.8133, 0.9113, 0.9267], ["Zr", 0.6062, 0.3007, 0.8713], ["Zr", 0.9525, 0.4864, 0.8775], ["O", 0.2864, 0.5058, 0.7289], ["O", 0.4834, 0.36, 0.7208], ["O", 0.3296, 0.0507, 0.7215], ["Al", 0.6821, 0.6582, 0.6837], ["O", 0.5163, 0.0378, 0.9579], ["Zr", 0.6404, 0.6643, 0.865], ["N", 0.0649, 0.424, 0.906], ["O", 0.5443, 0.9369, 0.8507], ["O", 0.7395, 0.6563, 0.7208], ["Zr", 0.9984, 0.8027, 0.8674], ["Zr", 0.2289, 0.1447, 0.8611], ["O", 0.9459, 0.8496, 0.9092], ["Zr", 0.6035, 0.1276, 0.763], ["Zr", 0.848, 0.9674, 0.8297], ["Zr", 0.068, 0.8733, 0.7995], ["O", 0.166, 0.3243, 0.9586], ["O", 0.3265, 0.6063, 0.7938], ["Zr", 0.6767, 0.4962, 0.9283], ["Al", 0.9982, 0.756, 0.9338], ["O", 0.1192, 0.1485, 0.7248], ["N", 0.4956, 0.4842, 0.957], ["Zr", 0.9711, 0.117, 0.7614], ["Zr", 0.7886, 0.2975, 0.6921], ["O", 0.3255, 0.7734, 0.7203], ["Zr", 0.1638, 0.4908, 0.6953], ["Zr", 0.3787, 0.9589, 0.8634], ["Zr", 0.3275, 0.308, 0.9346], ["Zr", 0.4047, 0.6748, 0.751], ["Zr", 0.3338, 0.9849, 0.9331], ["N", 0.5688, 0.1121, 0.8926], ["O", 0.8426, 0.6533, 0.9559], ["O", 0.5367, 0.5016, 0.6679], ["O", 0.5219, 0.2551, 0.7664], ["N", 0.0311, 0.6678, 0.9018], ["O", 0.9561, 0.9905, 0.958], ["O", 0.5884, 0.4906, 0.8275], ["N", 0.797, 0.4417, 0.7223], ["O", 0.5399, 0.5898, 0.769], ["O", 0.6607, 0.8411, 0.9594], ["Al", 0.5209, 0.9095, 0.81], ["O", 0.026, 0.4429, 0.794], ["O", 0.9653, 0.4805, 0.6702], ["O", 0.4241, 0.164, 0.8493], ["O", 0.3334, 0.8245, 0.8249], ["O", 0.6386, 0.1065, 0.8065], ["O", 0.6539, 0.8581, 0.8001], ["O", 0.9762, 0.3058, 0.7173], ["O", 0.3224, 0.1514, 0.9582], ["O", 0.9607, 0.1606, 0.8061], ["O", 0.1209, 0.4969, 0.8501], ["O", 0.5843, 0.7879, 0.7284], ["Zr", 0.7962, 0.551, 0.8193], ["O", 0.0566, 0.5099, 0.9609], ["Zr", 0.4084, 0.481, 0.8091], ["Zr", 0.2378, 0.4432, 0.8757], ["N", 0.5054, 0.9454, 0.6705], ["O", 0.2094, 0.2595, 0.8968], ["O", 0.8245, 0.9853, 0.7337], ["O", 0.6348, 0.3114, 0.6683], ["O", 0.437, 0.5892, 0.8507], ["Zr", 0.6609, 0.4694, 0.7505], ["Al", 0.0195, 0.1793, 0.6912], ["Al", 0.4892, 0.3306, 0.6828], ["O", 0.0188, 0.0296, 0.6708], ["O", 0.2714, 0.325, 0.8408], ["O", 0.6624, 0.3382, 0.9584], ["O", 0.3321, 0.8386, 0.9031], ["N", 0.3465, 0.5775, 0.9093], ["N", 0.4559, 0.9168, 0.7693], ["Zr", 0.4903, 0.6564, 0.9409], ["O", 0.6585, 0.6872, 0.9139], ["N", 0.8274, 0.7553, 0.8386], ["Zr", 0.167, 0.9963, 0.693], ["O", 0.7702, 0.3727, 0.908], ["Zr", 0.6874, 0.1858, 0.9322], ["Zr", 0.9538, 0.6516, 0.702], ["Zr", 0.2679, 0.8834, 0.751], ["O", 0.7796, 0.4138, 0.782], ["O", 0.1175, 0.7336, 0.7793], ["O", 0.1796, 0.9328, 0.8429], ["O", 0.0212, 0.0187, 0.8552]]}, "structure_after_r2scan": {"lattice_angstrom": [[9.567, 5.524, 0.0], [-9.567, 5.524, 0.0], [0.0, 0.0, 44.712]], "sites_fractional": [["Ga", 0.9965, 0.4969, 0.6277], ["Ga", 0.1654, 0.8309, 0.6289], ["Ga", 0.9993, 0.0006, 0.6285], ["Ga", 0.1627, 0.3279, 0.6308], ["Ga", 0.3284, 0.6618, 0.6262], ["Ga", 0.3303, 0.1639, 0.6264], ["Ga", 0.5006, 0.5005, 0.6261], ["Ga", 0.6632, 0.8284, 0.628], ["Ga", 0.5002, 0.9939, 0.63], ["Ga", 0.661, 0.3295, 0.6256], ["Ga", 0.8344, 0.6657, 0.6263], ["Ga", 0.833, 0.1627, 0.6274], ["N", 0.1612, 0.6633, 0.6128], ["N", 0.3345, 0.9979, 0.6139], ["N", 0.1643, 0.1648, 0.6131], ["N", 0.3305, 0.495, 0.614], ["N", 0.4982, 0.8267, 0.6127], ["N", 0.4967, 0.3317, 0.6124], ["N", 0.6675, 0.6658, 0.6126], ["N", 0.8308, 0.9957, 0.6139], ["N", 0.6655, 0.1631, 0.614], ["N", 0.8298, 0.4967, 0.613], ["N", 0.0004, 0.8346, 0.6138], ["N", 0.997, 0.3308, 0.6134], ["Ga", 0.1656, 0.6666, 0.5694], ["Ga", 0.3338, 0.9994, 0.5701], ["Ga", 0.1662, 0.167, 0.5698], ["Ga", 0.3321, 0.4987, 0.5699], ["Ga", 0.4999, 0.8327, 0.5696], ["Ga", 0.4992, 0.333, 0.5689], ["Ga", 0.6669, 0.6671, 0.5692], ["Ga", 0.8332, 0.9993, 0.5698], ["Ga", 0.6662, 0.1653, 0.5699], ["Ga", 0.8335, 0.4997, 0.5693], ["Ga", 0.001, 0.8344, 0.5699], ["Ga", 0.0001, 0.3332, 0.57], ["N", 0.0, 0.5, 0.5551], ["N", 0.1667, 0.8333, 0.5551], ["N", 0.0, 0.0, 0.5551], ["N", 0.1667, 0.3333, 0.5551], ["N", 0.3333, 0.6667, 0.5551], ["N", 0.3333, 0.1667, 0.5551], ["N", 0.5, 0.5, 0.5551], ["N", 0.6667, 0.8333, 0.5551], ["N", 0.5, 0.0, 0.5551], ["N", 0.6667, 0.3333, 0.5551], ["N", 0.8333, 0.6667, 0.5551], ["N", 0.8333, 0.1667, 0.5551], ["Ga", 0.0, 0.5, 0.5113], ["Ga", 0.1667, 0.8333, 0.5113], ["Ga", 0.0, 0.0, 0.5113], ["Ga", 0.1667, 0.3333, 0.5113], ["Ga", 0.3333, 0.6667, 0.5113], ["Ga", 0.3333, 0.1667, 0.5113], ["Ga", 0.5, 0.5, 0.5113], ["Ga", 0.6667, 0.8333, 0.5113], ["Ga", 0.5, 0.0, 0.5113], ["Ga", 0.6667, 0.3333, 0.5113], ["Ga", 0.8333, 0.6667, 0.5113], ["Ga", 0.8333, 0.1667, 0.5113], ["N", 0.1667, 0.6667, 0.497], ["N", 0.3333, 1.0, 0.497], ["N", 0.1667, 0.1667, 0.497], ["N", 0.3333, 0.5, 0.497], ["N", 0.5, 0.8333, 0.497], ["N", 0.5, 0.3333, 0.497], ["N", 0.6667, 0.6667, 0.497], ["N", 0.8333, 1.0, 0.497], ["N", 0.6667, 0.1667, 0.497], ["N", 0.8333, 0.5, 0.497], ["N", 0.0, 0.8333, 0.497], ["N", 1.0, 0.3333, 0.497], ["Ga", 0.1667, 0.6667, 0.4533], ["Ga", 0.3333, 1.0, 0.4533], ["Ga", 0.1667, 0.1667, 0.4533], ["Ga", 0.3333, 0.5, 0.4533], ["Ga", 0.5, 0.8333, 0.4533], ["Ga", 0.5, 0.3333, 0.4533], ["Ga", 0.6667, 0.6667, 0.4533], ["Ga", 0.8333, 1.0, 0.4533], ["Ga", 0.6667, 0.1667, 0.4533], ["Ga", 0.8333, 0.5, 0.4533], ["Ga", 0.0, 0.8333, 0.4533], ["Ga", 1.0, 0.3333, 0.4533], ["N", 0.0, 0.5, 0.4389], ["N", 0.1667, 0.8333, 0.4389], ["N", 0.0, 0.0, 0.4389], ["N", 0.1667, 0.3333, 0.4389], ["N", 0.3333, 0.6667, 0.4389], ["N", 0.3333, 0.1667, 0.4389], ["N", 0.5, 0.5, 0.4389], ["N", 0.6667, 0.8333, 0.4389], ["N", 0.5, 0.0, 0.4389], ["N", 0.6667, 0.3333, 0.4389], ["N", 0.8333, 0.6667, 0.4389], ["N", 0.8333, 0.1667, 0.4389], ["Ga", 0.0, 0.5, 0.3952], ["Ga", 0.1667, 0.8333, 0.3952], ["Ga", 0.0, 0.0, 0.3952], ["Ga", 0.1667, 0.3333, 0.3952], ["Ga", 0.3333, 0.6667, 0.3952], ["Ga", 0.3333, 0.1667, 0.3952], ["Ga", 0.5, 0.5, 0.3952], ["Ga", 0.6667, 0.8333, 0.3952], ["Ga", 0.5, 0.0, 0.3952], ["Ga", 0.6667, 0.3333, 0.3952], ["Ga", 0.8333, 0.6667, 0.3952], ["Ga", 0.8333, 0.1667, 0.3952], ["N", 0.1667, 0.6667, 0.3809], ["N", 0.3333, 1.0, 0.3809], ["N", 0.1667, 0.1667, 0.3809], ["N", 0.3333, 0.5, 0.3809], ["N", 0.5, 0.8333, 0.3809], ["N", 0.5, 0.3333, 0.3809], ["N", 0.6667, 0.6667, 0.3809], ["N", 0.8333, 1.0, 0.3809], ["N", 0.6667, 0.1667, 0.3809], ["N", 0.8333, 0.5, 0.3809], ["N", 0.0, 0.8333, 0.3809], ["N", 1.0, 0.3333, 0.3809], ["H", 0.3333, 1.0, 0.358], ["H", 0.1667, 0.1667, 0.358], ["H", 0.3333, 0.5, 0.358], ["H", 0.5, 0.8333, 0.358], ["H", 0.6667, 0.6667, 0.358], ["H", 0.6667, 0.1667, 0.358], ["H", 0.8333, 0.5, 0.358], ["H", 0.0, 0.8333, 0.358], ["H", 1.0, 0.3333, 0.358], ["Ga", 0.0082, 0.5047, 0.0007], ["Ga", 0.1655, 0.8333, 0.9981], ["Ga", 0.9966, 0.0016, 0.9982], ["Ga", 0.1712, 0.3346, 0.0001], ["Ga", 0.3332, 0.6729, 0.0021], ["Ga", 0.334, 0.166, 0.0026], ["Ga", 0.4998, 0.4968, 0.9984], ["Ga", 0.6692, 0.8385, 0.0006], ["Ga", 0.5052, 0.0055, 0.0001], ["Ga", 0.6674, 0.3369, 0.9995], ["Ga", 0.836, 0.6686, 0.9985], ["Ga", 0.8405, 0.176, 0.0004], ["N", 0.1681, 0.6725, 0.0156], ["N", 0.3348, 0.9984, 0.0142], ["N", 0.1651, 0.1654, 0.0142], ["N", 0.3361, 0.5035, 0.0139], ["N", 0.5037, 0.8394, 0.0149], ["N", 0.5012, 0.3344, 0.0149], ["N", 0.6682, 0.6674, 0.013], ["N", 0.8338, 0.006, 0.0143], ["N", 0.6712, 0.1722, 0.014], ["N", 0.8375, 0.5028, 0.0132], ["N", 0.9998, 0.8361, 0.0132], ["N", 0.007, 0.3375, 0.0152], ["Ga", 0.1666, 0.6678, 0.0585], ["Ga", 0.3331, 0.9986, 0.0579], ["Ga", 0.1655, 0.1661, 0.0579], ["Ga", 0.3338, 0.5001, 0.0577], ["Ga", 0.5009, 0.8347, 0.0583], ["Ga", 0.5006, 0.3341, 0.0583], ["Ga", 0.6669, 0.6664, 0.0573], ["Ga", 0.8337, 0.001, 0.0579], ["Ga", 0.6674, 0.1675, 0.0578], ["Ga", 0.8341, 0.5007, 0.0574], ["Ga", 0.0001, 0.8338, 0.0572], ["Ga", 0.0012, 0.3339, 0.0583], ["N", 0.0, 0.5, 0.0724], ["N", 0.1667, 0.8333, 0.0724], ["N", 0.0, 0.0, 0.0724], ["N", 0.1667, 0.3333, 0.0724], ["N", 0.3333, 0.6667, 0.0724], ["N", 0.3333, 0.1667, 0.0724], ["N", 0.5, 0.5, 0.0724], ["N", 0.6667, 0.8333, 0.0724], ["N", 0.5, 0.0, 0.0724], ["N", 0.6667, 0.3333, 0.0724], ["N", 0.8333, 0.6667, 0.0724], ["N", 0.8333, 0.1667, 0.0724], ["Ga", 0.0, 0.5, 0.1162], ["Ga", 0.1667, 0.8333, 0.1162], ["Ga", 0.0, 0.0, 0.1162], ["Ga", 0.1667, 0.3333, 0.1162], ["Ga", 0.3333, 0.6667, 0.1162], ["Ga", 0.3333, 0.1667, 0.1162], ["Ga", 0.5, 0.5, 0.1162], ["Ga", 0.6667, 0.8333, 0.1162], ["Ga", 0.5, 0.0, 0.1162], ["Ga", 0.6667, 0.3333, 0.1162], ["Ga", 0.8333, 0.6667, 0.1162], ["Ga", 0.8333, 0.1667, 0.1162], ["N", 0.1667, 0.6667, 0.1305], ["N", 0.3333, 1.0, 0.1305], ["N", 0.1667, 0.1667, 0.1305], ["N", 0.3333, 0.5, 0.1305], ["N", 0.5, 0.8333, 0.1305], ["N", 0.5, 0.3333, 0.1305], ["N", 0.6667, 0.6667, 0.1305], ["N", 0.8333, 1.0, 0.1305], ["N", 0.6667, 0.1667, 0.1305], ["N", 0.8333, 0.5, 0.1305], ["N", 0.0, 0.8333, 0.1305], ["N", 1.0, 0.3333, 0.1305], ["Ga", 0.1667, 0.6667, 0.1743], ["Ga", 0.3333, 1.0, 0.1743], ["Ga", 0.1667, 0.1667, 0.1743], ["Ga", 0.3333, 0.5, 0.1743], ["Ga", 0.5, 0.8333, 0.1743], ["Ga", 0.5, 0.3333, 0.1743], ["Ga", 0.6667, 0.6667, 0.1743], ["Ga", 0.8333, 1.0, 0.1743], ["Ga", 0.6667, 0.1667, 0.1743], ["Ga", 0.8333, 0.5, 0.1743], ["Ga", 0.0, 0.8333, 0.1743], ["Ga", 1.0, 0.3333, 0.1743], ["N", 0.0, 0.5, 0.1886], ["N", 0.1667, 0.8333, 0.1886], ["N", 0.0, 0.0, 0.1886], ["N", 0.1667, 0.3333, 0.1886], ["N", 0.3333, 0.6667, 0.1886], ["N", 0.3333, 0.1667, 0.1886], ["N", 0.5, 0.5, 0.1886], ["N", 0.6667, 0.8333, 0.1886], ["N", 0.5, 0.0, 0.1886], ["N", 0.6667, 0.3333, 0.1886], ["N", 0.8333, 0.6667, 0.1886], ["N", 0.8333, 0.1667, 0.1886], ["Ga", 0.0, 0.5, 0.2323], ["Ga", 0.1667, 0.8333, 0.2323], ["Ga", 0.0, 0.0, 0.2323], ["Ga", 0.1667, 0.3333, 0.2323], ["Ga", 0.3333, 0.6667, 0.2323], ["Ga", 0.3333, 0.1667, 0.2323], ["Ga", 0.5, 0.5, 0.2323], ["Ga", 0.6667, 0.8333, 0.2323], ["Ga", 0.5, 0.0, 0.2323], ["Ga", 0.6667, 0.3333, 0.2323], ["Ga", 0.8333, 0.6667, 0.2323], ["Ga", 0.8333, 0.1667, 0.2323], ["N", 0.1667, 0.6667, 0.2467], ["N", 0.3333, 1.0, 0.2467], ["N", 0.1667, 0.1667, 0.2467], ["N", 0.3333, 0.5, 0.2467], ["N", 0.5, 0.8333, 0.2467], ["N", 0.5, 0.3333, 0.2467], ["N", 0.6667, 0.6667, 0.2467], ["N", 0.8333, 1.0, 0.2467], ["N", 0.6667, 0.1667, 0.2467], ["N", 0.8333, 0.5, 0.2467], ["N", 0.0, 0.8333, 0.2467], ["N", 1.0, 0.3333, 0.2467], ["H", 0.3333, 1.0, 0.2695], ["H", 0.1667, 0.1667, 0.2695], ["H", 0.3333, 0.5, 0.2695], ["H", 0.5, 0.8333, 0.2695], ["H", 0.6667, 0.6667, 0.2695], ["H", 0.6667, 0.1667, 0.2695], ["H", 0.8333, 0.5, 0.2695], ["H", 0.0, 0.8333, 0.2695], ["H", 1.0, 0.3333, 0.2695], ["N", 0.1687, 0.8311, 0.6717], ["Zr", 0.7271, 0.777, 0.7633], ["O", 0.0804, 0.5939, 0.7258], ["O", 0.8329, 0.2133, 0.7652], ["O", 0.8648, 0.2279, 0.9594], ["O", 0.7303, 0.5507, 0.8805], ["Al", 0.3303, 0.8201, 0.6829], ["N", 0.2293, 0.0359, 0.7793], ["N", 0.7819, 0.372, 0.8441], ["O", 0.7666, 0.0617, 0.9137], ["Al", 0.692, 0.0318, 0.8764], ["N", 0.9947, 0.6467, 0.8388], ["Zr", 0.3209, 0.2169, 0.7517], ["O", 0.7369, 0.8872, 0.8726], ["N", 0.9186, 0.9355, 0.7798], ["Zr", 0.1636, 0.6423, 0.8158], ["Zr", 0.657, 0.9607, 0.6981], ["O", 0.673, 0.8078, 0.67], ["Al", 0.0317, 0.3511, 0.9434], ["Zr", 0.8467, 0.2632, 0.8142], ["Zr", 0.1925, 0.6457, 0.9262], ["O", 0.338, 0.183, 0.6682], ["O", 0.8283, 0.1356, 0.8507], ["O", 0.2936, 0.6537, 0.6672], ["O", 0.2816, 0.0904, 0.9049], ["O", 0.8273, 0.1454, 0.6704], ["O", 0.2827, 0.3291, 0.7796], ["N", 0.1345, 0.3211, 0.6717], ["O", 0.0561, 0.8397, 0.7231], ["Zr", 0.9429, 0.4314, 0.7529], ["O", 0.6612, 0.1384, 0.7182], ["O", 0.3475, 0.7001, 0.9614], ["O", 0.8326, 0.6675, 0.6681], ["N", 0.1604, 0.8271, 0.9554], ["O", 0.7877, 0.6376, 0.7771], ["O", 0.4974, 0.3596, 0.9044], ["Zr", 0.8109, 0.9108, 0.9265], ["Zr", 0.6082, 0.3067, 0.8706], ["Zr", 0.9502, 0.4878, 0.8774], ["O", 0.3032, 0.5241, 0.7272], ["O", 0.4832, 0.3617, 0.7202], ["O", 0.3262, 0.0559, 0.723], ["Al", 0.6807, 0.6609, 0.6842], ["O", 0.5176, 0.0422, 0.9581], ["Zr", 0.6411, 0.6677, 0.8641], ["N", 0.0654, 0.4286, 0.9059], ["O", 0.5524, 0.9369, 0.851], ["O", 0.7203, 0.6577, 0.7221], ["Zr", 0.9897, 0.7923, 0.8673], ["Zr", 0.2321, 0.1472, 0.8621], ["O", 0.9527, 0.8608, 0.9085], ["Zr", 0.6049, 0.1346, 0.7637], ["Zr", 0.8407, 0.9696, 0.8282], ["Zr", 0.0695, 0.9006, 0.8017], ["O", 0.1664, 0.3198, 0.9578], ["O", 0.3215, 0.6129, 0.793], ["Zr", 0.6767, 0.5001, 0.9277], ["Al", 0.9966, 0.7625, 0.934], ["O", 0.1315, 0.1555, 0.7257], ["N", 0.488, 0.4788, 0.9554], ["Zr", 0.9752, 0.1253, 0.7596], ["Zr", 0.7892, 0.3043, 0.6918], ["O", 0.3359, 0.7912, 0.7212], ["Zr", 0.165, 0.4876, 0.6954], ["Zr", 0.3898, 0.9623, 0.8649], ["Zr", 0.3211, 0.2881, 0.932], ["Zr", 0.4089, 0.6893, 0.7517], ["Zr", 0.3318, 0.9908, 0.9356], ["N", 0.5759, 0.1173, 0.892], ["O", 0.8397, 0.6604, 0.9558], ["O", 0.5365, 0.504, 0.6677], ["O", 0.5207, 0.2599, 0.7663], ["N", 0.0253, 0.6671, 0.9029], ["O", 0.9525, 0.9866, 0.9584], ["O", 0.5843, 0.4863, 0.828], ["N", 0.8045, 0.4555, 0.7213], ["O", 0.5331, 0.595, 0.7708], ["O", 0.6562, 0.8367, 0.9591], ["Al", 0.5213, 0.9149, 0.8105], ["O", 0.0266, 0.4531, 0.7933], ["O", 0.9718, 0.4892, 0.6698], ["O", 0.4215, 0.1643, 0.8507], ["O", 0.3359, 0.8304, 0.8263], ["O", 0.6426, 0.1116, 0.8069], ["O", 0.6532, 0.8623, 0.8005], ["O", 0.9771, 0.323, 0.7172], ["O", 0.325, 0.153, 0.9613], ["O", 0.9598, 0.1627, 0.8042], ["O", 0.1193, 0.4988, 0.8494], ["O", 0.6043, 0.8212, 0.7331], ["Zr", 0.7912, 0.55, 0.8188], ["O", 0.0592, 0.5089, 0.9612], ["Zr", 0.4039, 0.4835, 0.8092], ["Zr", 0.2373, 0.4497, 0.8754], ["N", 0.505, 0.9519, 0.6703], ["O", 0.1986, 0.2638, 0.8959], ["O", 0.8633, 0.042, 0.7201], ["O", 0.6352, 0.3158, 0.6678], ["O", 0.4383, 0.5951, 0.8497], ["Zr", 0.6612, 0.4669, 0.7493], ["Al", 0.9966, 0.1623, 0.6922], ["Al", 0.4893, 0.333, 0.6824], ["O", 0.0163, 0.0258, 0.6705], ["O", 0.2755, 0.3275, 0.8413], ["O", 0.6624, 0.3424, 0.9583], ["O", 0.323, 0.8506, 0.9041], ["N", 0.3455, 0.5976, 0.9073], ["N", 0.453, 0.9255, 0.7708], ["Zr", 0.4846, 0.6541, 0.9395], ["O", 0.6563, 0.6894, 0.9131], ["N", 0.8203, 0.755, 0.8365], ["Zr", 0.1682, 0.0037, 0.6938], ["O", 0.7667, 0.3761, 0.9077], ["Zr", 0.6896, 0.1902, 0.9321], ["Zr", 0.9716, 0.6608, 0.7002], ["Zr", 0.2645, 0.8906, 0.7528], ["O", 0.7747, 0.4053, 0.7813], ["O", 0.1151, 0.7525, 0.7825], ["O", 0.1888, 0.9275, 0.8535], ["O", 0.0395, 0.0153, 0.8416]]}, "definitions": "The barrier for holes is the channel's valence edge less the insulator's, and that for electrons is the insulator's conduction edge less the channel's. By our own rule, the glass's valence edge passes over one filled level for every 20 anions, which in oxides usually puts it 0.2 to 0.7 eV under the highest, and with nitrogen can put it further. Its conduction edge passes over up to as many empty levels that are spread over fewer than ten atoms.", "run_times": ["r²SCAN and HSE06 on the channel's crystal (4 atoms): 11 s on 16 vCPUs (Intel Xeon).", "melt, quench and vibrations of the glass with PET-MAD, 6 runs (109 atoms): 1,829 to 2,073 s each on 4 vCPUs (AMD EPYC).", "r²SCAN relaxation of the glass in the DFT code, 6 runs (109 atoms): 206 to 485 s each on 16 vCPUs (AMD EPYC, Intel Xeon).", "levels of the glass in the DFT code, once with HSE06 and twice with dielectric-dependent PBE0, 6 runs (109 atoms): 236 to 750 s each on 16 vCPUs (AMD EPYC, Intel Xeon).", "melt and quench of the insulator on the channel with PET-MAD, 10 runs (288 atoms): 1,097 to 1,921 s each on 16 vCPUs (AMD EPYC, Intel Xeon).", "r²SCAN relaxation of the stack in the DFT code, 10 runs (378 atoms): 381 to 958 s each on 16 vCPUs (AMD EPYC, Intel Xeon)."]}